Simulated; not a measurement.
{"formula": "YCo3Cu2", "space_group": "P6/mmm", "property": "electric field gradients and quadrupole couplings", "method": {"name": "r²SCAN", "program": "dft", "known_error": "In our tests on 74 crystals, none a known magnet or with a U, 83 quadrupole couplings lay typically 10% from the measured ones, but small ones can be far off, and in four salts with nearly degenerate d orbitals Fe's Mössbauer splittings were mostly 1.6 to 3 times too large."}, "notes": ["The gradients are for atoms at rest. Vzz is the tensor's principal value of largest size. A coupling is the size of eQVzz/h, for the isotope's tabulated quadrupole moment Q (Stone, IAEA, INDC(NDS)-0833, 2021).", "The gradients are those of the magnetic state, whose order, uneven filling of the orbitals or slight distortion can give a site a gradient or an asymmetry that the structure's symmetry forbids. Where it makes a site's atoms differ, the largest is given. An NQR line leaves out the hyperfine field of that order, which would split it.", "The remaining notes are on the crystal's structure and ground state.", "r²SCAN puts the magnetic metals Cr, Fe and Co too low in energy beside many of their compounds, so one that has been made can seem unstable, most of all where that element is among its competing phases.", "r²SCAN can give a metal moments that are too large, or that the real one lacks, and can choose the wrong order."], "caution": "Some of these results are doubtful; see the notes after them.", "values": {"sites": {"Y": {"Vzz_1e21_V_per_m2": 2.81, "asymmetry": 0.0}, "Co": {"Vzz_1e21_V_per_m2": 4.93, "asymmetry": 0.45, "isotope": "59Co", "quadrupole_coupling_size_MHz": 50.1, "highest_NQR_line_MHz": 10.5}, "Cu": {"Vzz_1e21_V_per_m2": -5.82, "asymmetry": 0.0, "Vzz_axis": "along c", "isotope": "63Cu", "quadrupole_coupling_size_MHz": 31.0, "highest_NQR_line_MHz": 15.5}}}, "structure": {"cell": {"a": 4.872, "c": 4.11}, "sites": [["Y", "1a", 0, 0, 0], ["Co", "3g", 0.5, 0, 0.5], ["Cu", "2c", "1/3", "2/3", 0]], "relaxed_in": "r²SCAN", "starting_structure": "a calculated one from the Alexandria database"}, "ground_state": {"method": "r²SCAN", "program": "dft", "energy_above_hull_meV_per_atom": 43, "magnetic_order": "antiferromagnetic"}, "notes_on_the_results": {"notes": ["By Löwdin's projections, Cu's d orbitals hold 9.71 electrons, and dxy + dx²−y² − (dxz + dyz)/2 − dz² is +0.03, with z along the axis of Vzz. These counts move charge from anions to cations, so they compare only between sites with like neighbours, and to about 0.03 electron. A positive imbalance makes Vzz more positive, but uneven p orbitals, which aren't counted, often outweigh it.", "At Y and Co, a coarser mesh of k-points may change the gradient by up to a quarter, or by 0.04 × 10²¹ V/m² where it is small."]}, "run_times": {"this_property": ["r²SCAN single point with electric field gradients, 2 runs (12 atoms, spin-polarised): 15 s (600 k-points) and 26 s (1,352 k-points) on 16 vCPUs (AMD EPYC).", "r²SCAN single point (12 atoms, 600 k-points, spin-polarised): 20 s on 16 vCPUs (AMD EPYC).", "Together these used 16 vCPU-minutes."]}}